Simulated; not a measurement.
{"formula": "Ca5ZnO6", "space_group": "C2/m", "property": "point defect", "of": {"defect": "Zn vacancy"}, "method": {"name": "HSE06 supercell at one k-point, with the atoms held where r²SCAN left them after a search in PBEsol, and corrected for its size", "program": "VASP 6.6.1, with our DFT code for the band gap and the permittivities, and pydefect 0.10.1 for the correction", "known_error": "This sort of defect wasn't checked systematically, but donors' levels deeper than 0.1 eV were 0.3 eV from measured ones on average, and anion vacancies' 0.5 eV; it binds localised holes less deeply than our study in r²SCAN, by up to 2 eV in the widest gaps."}, "notes": ["Charges from +4 to −2 were calculated, in a supercell of 72 atoms whose images lie 10.0 Å apart. There, at one mean-value k-point, away from Γ, VASP relaxed 37 defect structures with PBEsol, and then, with r²SCAN, the best at each charge that the defect held. A relaxation stops, often at its first step in the second functional, once it is predicted to gain under 4 meV more in the first or 8 meV in the second, and that gain is counted. One that runs out of steps may have up to 50 meV left. The size correction (after Kumagai and Oba) uses a static permittivity of 27 to 72 by axis.", "VASP then ran HSE06 on six of the defect's structures and on the perfect cell, with the atoms held. Those are the states that were stable in r²SCAN or might become so, and the hybrid hasn't tested any other charge. The valence-band top is the perfect cell's highest level, moved by r²SCAN's step from its k-point to the true top, and the gap of 5.1 eV is HSE06's by our DFT code.", "Only the nearest neighbours are listed, so longer bonds may be left out.", "The remaining notes are on the crystal's structure and ground state.", "The gap in r²SCAN is typically 20 to 30% too narrow, by our tests."], "caution": "Some of these results are doubtful; see the notes after them.", "values": {"host_band_gap_eV": 5.14, "stable_charges": [3, 2, -1, -2], "further_charges_may_be_stable": true, "transition_levels": [{"charges": "+3/+2", "above_valence_band_eV": 0.01, "below_conduction_band_eV": 5.14}, {"charges": "+2/-1", "above_valence_band_eV": 0.7, "below_conduction_band_eV": 4.45}, {"charges": "-1/-2", "above_valence_band_eV": 0.71, "below_conduction_band_eV": 4.44}]}, "structure": {"cell": {"a": 5.769, "b": 10.009, "c": 5.758, "beta": 109.37}, "sites": [["Ca", "2a", 0, 0, 0], ["Ca", "4g", 0, 0.3361, 0], ["Ca", "4h", 0, 0.1672, 0.5], ["Zn", "2d", 0, 0.5, 0.5], ["O", "4i", 0.2589, 0, 0.7417], ["O", "8j", 0.2444, 0.3381, 0.7465]], "relaxed_in": "r²SCAN", "starting_structure": "a calculated one from the Alexandria database"}, "ground_state": {"method": "r²SCAN", "program": "our DFT code", "energy_above_hull_meV_per_atom": 58, "magnetic_order": "none"}, "notes_on_the_results": {"notes": ["As the Fermi level rises through the gap, the defect's charge goes from +3 to +2, then −1, then −2. (+3/+2) lies 0.01 eV above the valence-band top and 5.14 eV below the conduction-band bottom. (+2/−1) lies 0.70 eV above the valence-band top and 4.45 eV below the conduction-band bottom. It takes more than one electron at once (negative U), and there the charge +1 lies 0.18 eV higher and 0 lies 0.61 eV higher. (−1/−2) lies 0.71 eV above the valence-band top and 4.44 eV below the conduction-band bottom.", "Counting from the valence-band top, the study from r²SCAN's energies, in the same gap, has (+3/+2) at 0.33 eV; (+2/−1) unsettled at 0.37 eV; (−1/−2) at 1.22 eV. That study's energy at a charge of −1 isn't plain r²SCAN's, whose self-interaction tends to spread a carrier. The trapped hole's energy is taken from its orbital, as calculated in the same structure without that carrier. Not all of that study's levels are settled.", "At a charge of −2, its 6 nearest O (at first 2.27 to 2.30 Å away) move about 0.25 Å outwards. At a charge of −1, with one unpaired electron and 74% of the atoms' spin on one O, its 6 nearest O (at first 2.27 to 2.30 Å away) move about 0.25 Å outwards. At a charge of +2, one O atom nearby moves 2.0 Å, into the empty site, and then has 2 O at 1.49 Å. At a charge of +3, with one unpaired electron and 73% of the atoms' spin on two O, one O atom nearby moves 2.8 Å, into the empty site, and then has 2 O at 1.43 to 1.46 Å.", "At a charge of +1, HSE06 leaves a force of 1.5 eV/Å, net of any in the perfect cell, on an atom of a localised state that misses being stable by 0.18 eV, so that state might gain up to some tenths of an eV by relaxing. With self-interaction taken out, the study in r²SCAN traps a hole 1.22 eV from the valence-band top, at a charge of −1. Methods can differ by half an eV or more on such a carrier, even on one structure.", "At a charge of 0 or above, the vacancy's holes can bond the anions around it in many ways. So further starting structures brought those anions together, or moved one towards the empty site. The most promising new structures, if any, were also relaxed in r²SCAN, and count where it finds them clearly lower. A still lower one isn't ruled out. That near the valence-band top, and at so high a charge, (+3/+2) may not lie in the gap at all, given the error of the correction for the cell's size.", "The study in r²SCAN has these doubts, which the hybrid hasn't tested. With the Fermi level at the valence-band top, Ca on Zn's site and a distant vacancy of Ca together cost 1.8 eV less, so there this vacancy may turn into such a pair.", "In the study in r²SCAN, the last hole at a charge of +3 is bound hardly more deeply, if at all, than one that traps itself in the perfect crystal, which gains 0.58 eV with its self-interaction avoided. So it may belong or pass to the host, and that charge may not be stable. HSE06 often makes so wide a gap too narrow, by a few tenths of an eV or, in the widest, by over 2 eV, so levels may lie further from one edge or both than is given, and one just inside the true gap may be missed."]}, "run_times": {"this_property": ["Our DFT code, r²SCAN single point (12 atoms, 4×4×4 k-mesh): 4 s on 4 vCPUs (AMD EPYC 9R45).", "Our DFT code, HSE06 single point with band energies (12 atoms, 36 k-points, bands at 4 k-points): 48 s on 16 vCPUs (AMD EPYC).", "Our DFT code, r²SCAN single point with band energies (12 atoms, 5×5×5 k-mesh, bands at 4 k-points): 12 s on 4 vCPUs (AMD EPYC).", "Our DFT code, r²SCAN DFPT Γ-point phonons, permittivity and Born charges with their ground state (12 atoms, 4×4×4 k-mesh, further k-points of its own for the field's response): 31 s on 16 vCPUs (AMD EPYC).", "pydefect, finite-size charge corrections, 45 runs: 2 to 4 s each on 4 vCPUs, summing to 99 s.", "Its runs, timed or not, include those on the perfect crystal, and the semilocal search for the defect's structures."]}}